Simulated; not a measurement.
{"series": "Core levels of the products of the adsorption of Hf(NMe2)4 on hydroxylated crystalline oxides", "what_changes": "the oxide", "about": "These values are gathered from the members' own records, and the series may have further members that aren't given here. A pair of members is compared in the methods that have both. The methods disagree on it if two put it in opposite orders, each by more than any stated margin, and it's otherwise too close to tell if one is within that margin. Signs are counted likewise. A percentage is null where the mean size is within the margin. Agreement between methods doesn't show that they're right.", "quantities": [{"quantity": "Hf 4f7/2 binding energy from the clean face's vacuum level, in eV", "methods_and_checks": ["Plane-wave PAW DFT in VASP 6.6.1, as the difference of total energies with and without a core hole, corrected on a surface for the hole's periodic images. Each functional takes the same structure, which r²SCAN+rVV10 in our DFT code relaxed, mostly from a learned potential's proposal. Each element's binding energies are tied to one measured line, so the functionals' agreement on their size shows little, and it's their changes between members that test them. The runs have a frozen core, and on our test molecules r²SCAN's 2p shifts of Al, Si, P and S were on average 6 to 7% larger than all-electron PySCF's, by up to 0.6 eV, and some metals' were off by as large a share or more. A small shift whose initial- and final-state parts nearly cancel can be off by a larger one. A member with unlike atoms of an element gives the sort that its note names. Unless the quantity names an element, that atom can be of another element from one member to the next, as the one that binds comes first. Outside metals each face has its own zero, its vacuum level, so a change of binding energy between faces includes that of their potentials, and spectra wouldn't show it as it stands. Members can differ in their site and coverage, and their own records have the known errors."], "members": [{"member": "hydroxylated anatase TiO₂(001), with 4.7 terminal OH per nm²", "note": "4f7/2 of Hf in C8H25HfN4, bonded to 4 N, and to 2 O of the surface; its sort is unchecked against measurements", "r²SCAN": 21.4, "HSE06": 21.43, "PBEsol": 21.04}, {"member": "hydroxylated β-Ga₂O₃(010), with 5.8 terminal OH and 5.8 bridging OH per nm²", "note": "4f7/2 of Hf in C8H26HfN4, bonded to 4 N, and to 2 O of the surface; its sort is unchecked against measurements", "r²SCAN": 21.45, "HSE06": 21.52, "PBEsol": 21.01}, {"member": "hydroxylated bixbyite In₂O₃(111), with 3.4 bridging OH per nm²", "note": "4f7/2 of Hf in C8H25HfN4, bonded to 4 N, and to 2 O of the surface; its sort is unchecked against measurements", "r²SCAN": 20.03, "HSE06": 20.01, "PBEsol": 19.72}, {"member": "hydroxylated monoclinic HfO₂(-111), with 2.3 terminal OH and 2.3 bridging OH per nm²", "note": "4f7/2 of Hf in C6H18HfN3, bonded to 3 N, and to 2 O of the surface; its sort is unchecked against measurements", "r²SCAN": 20.59, "HSE06": 20.57, "PBEsol": 20.28}], "agreement": {"margin": 0.1, "all methods": {"on_each_member's_sign": {"agree": 4, "disagree": 0}, "on_each_pair's_order": {"agree": 5, "disagree": 0, "too_close_to_tell": 1}}, "HSE06 against r²SCAN": {"on_each_member's_sign": {"agree": 4, "disagree": 0}, "on_each_pair's_order": {"agree": 5, "disagree": 0, "too_close_to_tell": 1}, "mean_difference": 0.015, "mean_absolute_difference_as_percent_of_the_mean_size": 0.2, "mean_absolute_difference_in_changes_between_members_as_percent_of_their_mean_size": 6.3}, "PBEsol against r²SCAN": {"on_each_member's_sign": {"agree": 4, "disagree": 0}, "on_each_pair's_order": {"agree": 5, "disagree": 0, "too_close_to_tell": 1}, "mean_difference": -0.355, "mean_absolute_difference_as_percent_of_the_mean_size": 1.7, "mean_absolute_difference_in_changes_between_members_as_percent_of_their_mean_size": 8.7}}}, {"quantity": "shift from free Hf(NMe2)4's Hf bonded to 4 N, in eV", "methods_and_checks": ["Plane-wave PAW DFT in VASP 6.6.1, as the difference of total energies with and without a core hole, corrected on a surface for the hole's periodic images. Each functional takes the same structure, which r²SCAN+rVV10 in our DFT code relaxed, mostly from a learned potential's proposal. Each element's binding energies are tied to one measured line, so the functionals' agreement on their size shows little, and it's their changes between members that test them. The runs have a frozen core, and on our test molecules r²SCAN's 2p shifts of Al, Si, P and S were on average 6 to 7% larger than all-electron PySCF's, by up to 0.6 eV, and some metals' were off by as large a share or more. A small shift whose initial- and final-state parts nearly cancel can be off by a larger one. A member with unlike atoms of an element gives the sort that its note names. Unless the quantity names an element, that atom can be of another element from one member to the next, as the one that binds comes first. Outside metals each face has its own zero, its vacuum level, so a change of binding energy between faces includes that of their potentials, and spectra wouldn't show it as it stands. Members can differ in their site and coverage, and their own records have the known errors."], "members": [{"member": "hydroxylated anatase TiO₂(001), with 4.7 terminal OH per nm²", "note": "4f7/2 of Hf in C8H25HfN4, bonded to 4 N, and to 2 O of the surface; counted from free Hf(NMe2)4's Hf bonded to 4 N; its sort is unchecked against measurements", "r²SCAN": 1.21, "HSE06": 1.24, "PBEsol": 1.12}, {"member": "hydroxylated β-Ga₂O₃(010), with 5.8 terminal OH and 5.8 bridging OH per nm²", "note": "4f7/2 of Hf in C8H26HfN4, bonded to 4 N, and to 2 O of the surface; counted from free Hf(NMe2)4's Hf bonded to 4 N; its sort is unchecked against measurements", "r²SCAN": 1.25, "HSE06": 1.33, "PBEsol": 1.09}, {"member": "hydroxylated bixbyite In₂O₃(111), with 3.4 bridging OH per nm²", "note": "4f7/2 of Hf in C8H25HfN4, bonded to 4 N, and to 2 O of the surface; counted from free Hf(NMe2)4's Hf bonded to 4 N; its sort is unchecked against measurements", "r²SCAN": -0.16, "HSE06": -0.18, "PBEsol": -0.2}, {"member": "hydroxylated monoclinic HfO₂(-111), with 2.3 terminal OH and 2.3 bridging OH per nm²", "note": "4f7/2 of Hf in C6H18HfN3, bonded to 3 N, and to 2 O of the surface; counted from free Hf(NMe2)4's Hf bonded to 4 N; its sort is unchecked against measurements", "r²SCAN": 0.39, "HSE06": 0.38, "PBEsol": 0.36}], "agreement": {"margin": 0.1, "all methods": {"on_each_member's_sign": {"agree": 4, "disagree": 0}, "on_each_pair's_order": {"agree": 5, "disagree": 0, "too_close_to_tell": 1}}, "HSE06 against r²SCAN": {"on_each_member's_sign": {"agree": 4, "disagree": 0}, "on_each_pair's_order": {"agree": 5, "disagree": 0, "too_close_to_tell": 1}, "mean_difference": 0.02, "mean_absolute_difference_as_percent_of_the_mean_size": 4.7, "mean_absolute_difference_in_changes_between_members_as_percent_of_their_mean_size": 6.7}, "PBEsol against r²SCAN": {"on_each_member's_sign": {"agree": 4, "disagree": 0}, "on_each_pair's_order": {"agree": 5, "disagree": 0, "too_close_to_tell": 1}, "mean_difference": -0.08, "mean_absolute_difference_as_percent_of_the_mean_size": 10.6, "mean_absolute_difference_in_changes_between_members_as_percent_of_their_mean_size": 8.7}}}, {"quantity": "N 1s binding energy from the clean face's vacuum level, in eV", "methods_and_checks": ["Plane-wave PAW DFT in VASP 6.6.1, as the difference of total energies with and without a core hole, corrected on a surface for the hole's periodic images. Each functional takes the same structure, which r²SCAN+rVV10 in our DFT code relaxed, mostly from a learned potential's proposal. Each element's binding energies are tied to one measured line, so the functionals' agreement on their size shows little, and it's their changes between members that test them. The runs have a frozen core, and on our test molecules r²SCAN's 2p shifts of Al, Si, P and S were on average 6 to 7% larger than all-electron PySCF's, by up to 0.6 eV, and some metals' were off by as large a share or more. A small shift whose initial- and final-state parts nearly cancel can be off by a larger one. A member with unlike atoms of an element gives the sort that its note names. Unless the quantity names an element, that atom can be of another element from one member to the next, as the one that binds comes first. Outside metals each face has its own zero, its vacuum level, so a change of binding energy between faces includes that of their potentials, and spectra wouldn't show it as it stands. Members can differ in their site and coverage, and their own records have the known errors."], "members": [{"member": "hydroxylated anatase TiO₂(001), with 4.7 terminal OH per nm²", "note": "1s of N in C8H25HfN4, bonded to 2 C and Hf, and to Ti of the surface; its sort is unchecked against measurements", "r²SCAN": 403.15, "HSE06": 403.3, "PBEsol": 403.29}, {"member": "hydroxylated β-Ga₂O₃(010), with 5.8 terminal OH and 5.8 bridging OH per nm²", "note": "1s of N in C8H26HfN4, bonded to H, 2 C and Hf; its sort is unchecked against measurements", "r²SCAN": 404.69, "HSE06": 404.83, "PBEsol": 404.67}, {"member": "hydroxylated bixbyite In₂O₃(111), with 3.4 bridging OH per nm²", "note": "1s of N in C8H25HfN4, bonded to 2 C and Hf, and to In of the surface; its sort is unchecked against measurements", "r²SCAN": 402.09, "HSE06": 402.14, "PBEsol": 402.26}, {"member": "hydroxylated monoclinic HfO₂(-111), with 2.3 terminal OH and 2.3 bridging OH per nm²", "note": "1s of N in C6H18HfN3, bonded to 2 C and Hf, and to Hf of the surface; its sort is unchecked against measurements", "r²SCAN": 403.06, "HSE06": 403.16, "PBEsol": 403.2}], "agreement": {"margin": 0.1, "all methods": {"on_each_member's_sign": {"agree": 4, "disagree": 0}, "on_each_pair's_order": {"agree": 5, "disagree": 0, "too_close_to_tell": 1}}, "HSE06 against r²SCAN": {"on_each_member's_sign": {"agree": 4, "disagree": 0}, "on_each_pair's_order": {"agree": 5, "disagree": 0, "too_close_to_tell": 1}, "mean_difference": 0.11, "mean_absolute_difference_as_percent_of_the_mean_size": 0.0, "mean_absolute_difference_in_changes_between_members_as_percent_of_their_mean_size": 4.3}, "PBEsol against r²SCAN": {"on_each_member's_sign": {"agree": 4, "disagree": 0}, "on_each_pair's_order": {"agree": 5, "disagree": 0, "too_close_to_tell": 1}, "mean_difference": 0.108, "mean_absolute_difference_as_percent_of_the_mean_size": 0.0, "mean_absolute_difference_in_changes_between_members_as_percent_of_their_mean_size": 7.2}}}, {"quantity": "shift from free Hf(NMe2)4's N bonded to 2 C and Hf, in eV", "methods_and_checks": ["Plane-wave PAW DFT in VASP 6.6.1, as the difference of total energies with and without a core hole, corrected on a surface for the hole's periodic images. Each functional takes the same structure, which r²SCAN+rVV10 in our DFT code relaxed, mostly from a learned potential's proposal. Each element's binding energies are tied to one measured line, so the functionals' agreement on their size shows little, and it's their changes between members that test them. The runs have a frozen core, and on our test molecules r²SCAN's 2p shifts of Al, Si, P and S were on average 6 to 7% larger than all-electron PySCF's, by up to 0.6 eV, and some metals' were off by as large a share or more. A small shift whose initial- and final-state parts nearly cancel can be off by a larger one. A member with unlike atoms of an element gives the sort that its note names. Unless the quantity names an element, that atom can be of another element from one member to the next, as the one that binds comes first. Outside metals each face has its own zero, its vacuum level, so a change of binding energy between faces includes that of their potentials, and spectra wouldn't show it as it stands. Members can differ in their site and coverage, and their own records have the known errors."], "members": [{"member": "hydroxylated anatase TiO₂(001), with 4.7 terminal OH per nm²", "note": "1s of N in C8H25HfN4, bonded to 2 C and Hf, and to Ti of the surface; counted from free Hf(NMe2)4's N bonded to 2 C and Hf; its sort is unchecked against measurements", "r²SCAN": 0.2, "HSE06": 0.3, "PBEsol": 0.16}, {"member": "hydroxylated β-Ga₂O₃(010), with 5.8 terminal OH and 5.8 bridging OH per nm²", "note": "1s of N in C8H26HfN4, bonded to H, 2 C and Hf; counted from free Hf(NMe2)4's N bonded to 2 C and Hf; its sort is unchecked against measurements", "r²SCAN": 1.73, "HSE06": 1.82, "PBEsol": 1.54}, {"member": "hydroxylated bixbyite In₂O₃(111), with 3.4 bridging OH per nm²", "note": "1s of N in C8H25HfN4, bonded to 2 C and Hf, and to In of the surface; counted from free Hf(NMe2)4's N bonded to 2 C and Hf; its sort is unchecked against measurements", "r²SCAN": -0.87, "HSE06": -0.86, "PBEsol": -0.87}, {"member": "hydroxylated monoclinic HfO₂(-111), with 2.3 terminal OH and 2.3 bridging OH per nm²", "note": "1s of N in C6H18HfN3, bonded to 2 C and Hf, and to Hf of the surface; counted from free Hf(NMe2)4's N bonded to 2 C and Hf; its sort is unchecked against measurements", "r²SCAN": 0.1, "HSE06": 0.16, "PBEsol": 0.07}], "agreement": {"margin": 0.1, "all methods": {"on_each_member's_sign": {"agree": 3, "disagree": 0, "too_close_to_tell": 1}, "on_each_pair's_order": {"agree": 5, "disagree": 0, "too_close_to_tell": 1}}, "HSE06 against r²SCAN": {"on_each_member's_sign": {"agree": 3, "disagree": 0, "too_close_to_tell": 1}, "on_each_pair's_order": {"agree": 5, "disagree": 0, "too_close_to_tell": 1}, "mean_difference": 0.065, "mean_absolute_difference_as_percent_of_the_mean_size": 9.0, "mean_absolute_difference_in_changes_between_members_as_percent_of_their_mean_size": 3.8}, "PBEsol against r²SCAN": {"on_each_member's_sign": {"agree": 3, "disagree": 0, "too_close_to_tell": 1}, "on_each_pair's_order": {"agree": 5, "disagree": 0, "too_close_to_tell": 1}, "mean_difference": -0.065, "mean_absolute_difference_as_percent_of_the_mean_size": 9.0, "mean_absolute_difference_in_changes_between_members_as_percent_of_their_mean_size": 7.3}}}, {"quantity": "C 1s binding energy from the clean face's vacuum level, in eV", "methods_and_checks": ["Plane-wave PAW DFT in VASP 6.6.1, as the difference of total energies with and without a core hole, corrected on a surface for the hole's periodic images. Each functional takes the same structure, which r²SCAN+rVV10 in our DFT code relaxed, mostly from a learned potential's proposal. Each element's binding energies are tied to one measured line, so the functionals' agreement on their size shows little, and it's their changes between members that test them. The runs have a frozen core, and on our test molecules r²SCAN's 2p shifts of Al, Si, P and S were on average 6 to 7% larger than all-electron PySCF's, by up to 0.6 eV, and some metals' were off by as large a share or more. A small shift whose initial- and final-state parts nearly cancel can be off by a larger one. A member with unlike atoms of an element gives the sort that its note names. Unless the quantity names an element, that atom can be of another element from one member to the next, as the one that binds comes first. Outside metals each face has its own zero, its vacuum level, so a change of binding energy between faces includes that of their potentials, and spectra wouldn't show it as it stands. Members can differ in their site and coverage, and their own records have the known errors."], "members": [{"member": "hydroxylated anatase TiO₂(001), with 4.7 terminal OH per nm²", "note": "1s of C in C8H25HfN4, bonded to 3 H and N; its sort is unchecked against measurements", "r²SCAN": 290.66, "HSE06": 290.7, "PBEsol": 290.59}, {"member": "hydroxylated β-Ga₂O₃(010), with 5.8 terminal OH and 5.8 bridging OH per nm²", "note": "1s of C in C8H26HfN4, bonded to 3 H and N; its sort is unchecked against measurements", "r²SCAN": 290.82, "HSE06": 290.88, "PBEsol": 290.76}, {"member": "hydroxylated bixbyite In₂O₃(111), with 3.4 bridging OH per nm²", "note": "1s of C in C8H25HfN4, bonded to 3 H and N; its sort is unchecked against measurements", "r²SCAN": 289.81, "HSE06": 289.81, "PBEsol": 289.84}, {"member": "hydroxylated monoclinic HfO₂(-111), with 2.3 terminal OH and 2.3 bridging OH per nm²", "note": "1s of C in C6H18HfN3, bonded to 3 H and N; its sort is unchecked against measurements", "r²SCAN": 290.63, "HSE06": 290.66, "PBEsol": 290.6}], "agreement": {"margin": 0.1, "all methods": {"on_each_member's_sign": {"agree": 4, "disagree": 0}, "on_each_pair's_order": {"agree": 5, "disagree": 0, "too_close_to_tell": 1}}, "HSE06 against r²SCAN": {"on_each_member's_sign": {"agree": 4, "disagree": 0}, "on_each_pair's_order": {"agree": 5, "disagree": 0, "too_close_to_tell": 1}, "mean_difference": 0.0325, "mean_absolute_difference_as_percent_of_the_mean_size": 0.0, "mean_absolute_difference_in_changes_between_members_as_percent_of_their_mean_size": 6.2}, "PBEsol against r²SCAN": {"on_each_member's_sign": {"agree": 4, "disagree": 0}, "on_each_pair's_order": {"agree": 5, "disagree": 0, "too_close_to_tell": 1}, "mean_difference": -0.0325, "mean_absolute_difference_as_percent_of_the_mean_size": 0.0, "mean_absolute_difference_in_changes_between_members_as_percent_of_their_mean_size": 10.8}}}, {"quantity": "shift from free Hf(NMe2)4's C bonded to 3 H and N, in eV", "methods_and_checks": ["Plane-wave PAW DFT in VASP 6.6.1, as the difference of total energies with and without a core hole, corrected on a surface for the hole's periodic images. Each functional takes the same structure, which r²SCAN+rVV10 in our DFT code relaxed, mostly from a learned potential's proposal. Each element's binding energies are tied to one measured line, so the functionals' agreement on their size shows little, and it's their changes between members that test them. The runs have a frozen core, and on our test molecules r²SCAN's 2p shifts of Al, Si, P and S were on average 6 to 7% larger than all-electron PySCF's, by up to 0.6 eV, and some metals' were off by as large a share or more. A small shift whose initial- and final-state parts nearly cancel can be off by a larger one. A member with unlike atoms of an element gives the sort that its note names. Unless the quantity names an element, that atom can be of another element from one member to the next, as the one that binds comes first. Outside metals each face has its own zero, its vacuum level, so a change of binding energy between faces includes that of their potentials, and spectra wouldn't show it as it stands. Members can differ in their site and coverage, and their own records have the known errors."], "members": [{"member": "hydroxylated anatase TiO₂(001), with 4.7 terminal OH per nm²", "note": "1s of C in C8H25HfN4, bonded to 3 H and N; counted from free Hf(NMe2)4's C bonded to 3 H and N (the mean of 8 such atoms, at 290.92 eV in r²SCAN, which lie from 290.85 to 290.98); its sort is unchecked against measurements", "r²SCAN": -0.26, "HSE06": -0.24, "PBEsol": -0.31}, {"member": "hydroxylated β-Ga₂O₃(010), with 5.8 terminal OH and 5.8 bridging OH per nm²", "note": "1s of C in C8H26HfN4, bonded to 3 H and N; counted from free Hf(NMe2)4's C bonded to 3 H and N (the mean of 8 such atoms, at 290.92 eV in r²SCAN, which lie from 290.85 to 290.98); its sort is unchecked against measurements", "r²SCAN": -0.09, "HSE06": -0.06, "PBEsol": -0.13}, {"member": "hydroxylated bixbyite In₂O₃(111), with 3.4 bridging OH per nm²", "note": "1s of C in C8H25HfN4, bonded to 3 H and N; counted from free Hf(NMe2)4's C bonded to 3 H and N (the mean of 8 such atoms, at 290.92 eV in r²SCAN, which lie from 290.85 to 290.98); its sort is unchecked against measurements", "r²SCAN": -1.1, "HSE06": -1.13, "PBEsol": -1.05}, {"member": "hydroxylated monoclinic HfO₂(-111), with 2.3 terminal OH and 2.3 bridging OH per nm²", "note": "1s of C in C6H18HfN3, bonded to 3 H and N; counted from free Hf(NMe2)4's C bonded to 3 H and N (the mean of 8 such atoms, at 290.92 eV in r²SCAN, which lie from 290.85 to 290.98); its sort is unchecked against measurements", "r²SCAN": -0.29, "HSE06": -0.28, "PBEsol": -0.29}], "agreement": {"margin": 0.1, "all methods": {"on_each_member's_sign": {"agree": 3, "disagree": 0, "too_close_to_tell": 1}, "on_each_pair's_order": {"agree": 5, "disagree": 0, "too_close_to_tell": 1}}, "HSE06 against r²SCAN": {"on_each_member's_sign": {"agree": 3, "disagree": 0, "too_close_to_tell": 1}, "on_each_pair's_order": {"agree": 5, "disagree": 0, "too_close_to_tell": 1}, "mean_difference": 0.0075, "mean_absolute_difference_as_percent_of_the_mean_size": 5.2, "mean_absolute_difference_in_changes_between_members_as_percent_of_their_mean_size": 6.2}, "PBEsol against r²SCAN": {"on_each_member's_sign": {"agree": 3, "disagree": 0, "too_close_to_tell": 1}, "on_each_pair's_order": {"agree": 5, "disagree": 0, "too_close_to_tell": 1}, "mean_difference": -0.01, "mean_absolute_difference_as_percent_of_the_mean_size": 8.0, "mean_absolute_difference_in_changes_between_members_as_percent_of_their_mean_size": 11.1}}}, {"quantity": "shift from the substrate's own line, of a surface atom that the species has changed, in eV", "methods_and_checks": ["Plane-wave PAW DFT in VASP 6.6.1, as the difference of total energies with and without a core hole, corrected on a surface for the hole's periodic images. Each functional takes the same structure, which r²SCAN+rVV10 in our DFT code relaxed, mostly from a learned potential's proposal. Each element's binding energies are tied to one measured line, so the functionals' agreement on their size shows little, and it's their changes between members that test them. The runs have a frozen core, and on our test molecules r²SCAN's 2p shifts of Al, Si, P and S were on average 6 to 7% larger than all-electron PySCF's, by up to 0.6 eV, and some metals' were off by as large a share or more. A small shift whose initial- and final-state parts nearly cancel can be off by a larger one. A member with unlike atoms of an element gives the sort that its note names. Unless the quantity names an element, that atom can be of another element from one member to the next, as the one that binds comes first. Outside metals each face has its own zero, its vacuum level, so a change of binding energy between faces includes that of their potentials, and spectra wouldn't show it as it stands. Members can differ in their site and coverage, and their own records have the known errors."], "members": [{"member": "hydroxylated anatase TiO₂(001), with 4.7 terminal OH per nm²", "note": "2p3/2 of surface Ti bonded to 5 O, and to N of the species; its own record has a doubt; its sort is unchecked against measurements. Its energy was slow to settle, probably as electrons drifted into a level that the hole pulls down, so every functional's value may include some or all of that transfer.", "PBEsol": -0.29}, {"member": "hydroxylated β-Ga₂O₃(010), with 5.8 terminal OH and 5.8 bridging OH per nm²", "note": "1s of surface O bonded to H and Ga, and to Hf of the species; its sort is unchecked against measurements", "r²SCAN": 1.28, "HSE06": 1.28, "PBEsol": 1.17}, {"member": "hydroxylated bixbyite In₂O₃(111), with 3.4 bridging OH per nm²", "note": "3d5/2 of surface In bonded to 5 O, and to N of the species; its sort is unchecked against measurements", "r²SCAN": 0.2, "HSE06": 0.23, "PBEsol": 0.15}, {"member": "hydroxylated monoclinic HfO₂(-111), with 2.3 terminal OH and 2.3 bridging OH per nm²", "note": "4f7/2 of surface Hf bonded to 6 O, and to N of the species; its sort is unchecked against measurements", "r²SCAN": -0.03, "HSE06": 0.0, "PBEsol": -0.06}]}]}